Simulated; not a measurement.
{"formula": "NaLi2MnBr6", "space_group": "P1", "property": "magnetic ground state among collinear orders", "method": {"name": "r²SCAN+U+rVV10 (U = 1.7 eV on Mn)", "program": "dft", "known_error": "On oxides and halides with a U in our tests, it told rightly whether a magnet has a net moment or is an antiferromagnet in 158 of 184, missed measured ordered moments by 0.3 μB on average, and gave an order to 10 of 11 that really have none. Its competing phases and elements may have used any of our builds. Put on one zero, their energies agreed within 0.13 meV per atom in nine of ten, but about one magnetic run in fifty ended in another state."}, "notes": ["The moments are spins alone, and a site's is that within a sphere whose radius is about 0.4 of its atom's shortest bond.", "A label such as Br1 counts that element's sites, in the structure's order.", "In our tests on five chlorides and bromides, the gap in r²SCAN with a U was up to 1.5 eV too narrow."], "caution": "Some of these results are doubtful; see the notes after them.", "structure": {"cell": {"a": 6.678, "b": 6.672, "c": 7.245, "alpha": 66.06, "beta": 62.97, "gamma": 62.96}, "sites": [["Na", "1a", 0, 0, 0], ["Li", "1a", 0.3011, 0.2827, 0.0949], ["Li", "1a", 0.8281, 0.8183, 0.5647], ["Mn", "1a", 0.4889, 0.4931, 0.5319], ["Br", "1a", 0.0949, 0.434, 0.7759], ["Br", "1a", 0.228, 0.8906, 0.3028], ["Br", "1a", 0.4363, 0.6972, 0.7824], ["Br", "1a", 0.5633, 0.2486, 0.3074], ["Br", "1a", 0.6902, 0.0933, 0.7952], ["Br", "1a", 0.8735, 0.5756, 0.3071]], "relaxed_in": "r²SCAN+U+rVV10 (U = 1.7 eV on Mn)", "starting_structure": "a calculated one from the Alexandria database"}, "values": {"magnetic_order": "ferromagnetic", "kind_of_order_is_decided_in_this_method": false, "net_moment_μB_per_formula_unit": 4.0, "magnetisation_T": 0.19, "site_moments_μB": {"Mn": 4.05, "Br1": -0.07, "Br3": -0.09, "Br4": -0.06, "Br6": -0.06}, "list_of_orders": [{"order": "parallel spins", "energy_meV_per_magnetic_atom": 0}, {"order": "spins opposed in half of the Mn–Mn pairs at 6.68 Å, none at 7.24 Å and none at 7.29 Å", "energy_meV_per_magnetic_atom": 0.3}, {"order": "spins opposed in half of the Mn–Mn pairs at 6.68 Å, all at 7.24 Å and none at 7.29 Å", "energy_meV_per_magnetic_atom": 1.7}, {"order": "spins opposed in half of the Mn–Mn pairs at 6.68 Å, none at 7.24 Å and all at 7.29 Å", "energy_meV_per_magnetic_atom": 2.5}, {"order": "spins opposed in all of the Mn–Mn pairs at 6.68 Å, none at 7.24 Å and all at 7.29 Å", "energy_meV_per_magnetic_atom": 3.4}]}, "ground_state": {"method": "r²SCAN+U+rVV10", "program": "dft", "energy_above_hull_meV_per_atom": 64}, "notes_on_the_results": {"notes": ["By their coarse meshes of k-points, the list's energies can be several meV off.", "The magnetic order is undecided, since the lowest states are too close to rank with confidence. One of them has opposed spins and no net moment, and the values are for another.", "This is the lowest state found from nine collinear starts. The list's distances and energies, per Mn, are from rougher runs with fewer k-points, on the structure relaxed from parallel spins. With the full k-points, and relaxed only where that promised a gain, the best other state lies 0.3 meV per Mn higher. The gap depends on the order: in r²SCAN+U+rVV10 and on the same k-points, another state, with opposed spins and no net moment, has a gap that is 0.13 eV wider. The list leaves out further states, from +2.8 up.", "The electrons with a U may settle in several states, and this is the lowest that a search found in this cell."]}}